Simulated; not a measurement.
{"material": "amorphous SiO₂/largely crystalline HfO₂ with an oxide layer of 75% Mg and 25% Sr", "family": "dipole layers between amorphous silica and largely crystalline hafnia", "design": {"dopant": "Sr", "codopant": "Mg", "share": 75}, "added_cations_1e14_per_cm2": {"Mg": 5.44, "Sr": 1.81}, "method": "Learned potentials made this structure. NEP89 quenched the two films, and PET-MAD relaxed them, and then, with every mass set to 25 u, melted the middle of the stack at 5000 K, held it at 3200 K for 4.5 ps, cooled it to 1400 K in 9 ps and then to 100 K, and relaxed it. r²SCAN at 500 eV (PAW, Γ point, dipole correction) then relaxed it for up to 12 steps, towards 0.12 eV/Å. Atoms tagged 0 stayed where the potentials put them, and those tagged 2 moved as one body. The undoped stacks' and crystalline oxides' values were calculated beforehand in the DFT code, with the same PAW files. A threshold shift is the vacuum step of a blank, which is the same stack with a layer of HfO₂, less this stack's.", "check_against_measurements": "This method missed its check: for six elements, differences between mean shifts were 0.32 V off, where 0.25 was allowed and predicting no change gives 0.44. That supports a large change's direction, and not its size. The other quantities are unchecked. Measured with Sr alone, in other stacks: the most negative of five caps of unknown dose (Kirsch et al., Applied Physics Letters, 2008), whose shifts were 0.25 to 0.6 V in size (Sivasubramani et al., VLSI Symposium 2007).", "limits": "There is no silicon channel, gate metal or fixed charge, and the layer was put at the interface by hand. The potentials have no explicit long-range electrostatics. PET-MAD's energies favour large dipoles more than r²SCAN's do, so it probably exaggerates differences between layers. The slab's free faces can set its gap. The melt's height is fixed by an assumed volume for each oxide, which the added thickness mostly repeats.", "note": "This is one small glass. Its step scatters from glass to glass by 0.6 to 1.2 V, depending on the layer, so only the mean of many is a prediction. A state's shares are as the DFT code divides it among the atoms, and another division would give other shares.", "zero_of_the_shifts": "The blank only adds HfO₂ to HfO₂, which should shift nothing, yet its vacuum step lies 0.26 ± 0.05 V from that of the stack with no layer, for an unknown cause. So the zero of these shifts is unsure by about that much, and those from the blank were mostly more negative than the measured ones.", "threshold_shift_of_all_cells_V": {"mean": -0.595, "standard_error": 0.08, "cells": 128, "mean_from_the_stack_with_no_layer": -0.33}, "r2SCAN": {"vacuum_step_hafnia_less_silica_eV": -1.511, "slab_gap_eV": 3.986, "highest_filled_state_shares": {"O": 0.95, "Si": 0.04, "Hf": 0.0, "Sr": 0.0, "Mg": 0.01}, "lowest_empty_state_shares": {"O": 0.38, "Si": 0.0, "Hf": 0.62, "Sr": 0.0, "Mg": 0.0}, "threshold_shift_V": -0.266, "largest_force_left_eV_per_angstrom": 0.092, "dopants": {"Mg": {"effective_coordination_number": 3.83, "oxygen_bond_angstrom": 2.01, "share_of_its_oxygens_on_Si": 0.58, "share_of_its_oxygens_on_Hf": 0.63}, "Sr": {"effective_coordination_number": 4.73, "oxygen_bond_angstrom": 2.593, "share_of_its_oxygens_on_Si": 0.73, "share_of_its_oxygens_on_Hf": 0.55}}, "Si_O_Si_bridges": 38, "oxygens_on_one_Si": 20, "O_O_bonds": 0}, "structure_from_the_learned_potentials": {"cell_angstrom": [10.5, 10.5, 29.0], "elements": "O O Si O Si Si Si O O O O Si O O O O O O O Si O Si O Si O Si Si O O Si O Si O O O O O Si O O Si O Si Si O O Si O O O O Si Si O O O Si O Si O O O O O O O O Si O Si Si O O O O O Hf O O Hf Hf Hf O O Hf O O O O O Hf O O Hf Hf Hf Hf O O O O O Hf O Hf O O O Hf O O O O O O O Hf Hf Hf Hf Hf O Hf Hf O O O O O O Hf O O Hf O O O Hf O O Hf O O O O O Sr O O Mg O Mg Mg Mg Mg Mg Sr O O O", "tags": "1010111001001001011010101001001001000011101110100000010011100111011000101121211111112112222112121211112112212112222211111121211111112111122111111111111111111111", "positions_angstrom": [[4.268, 2.593, 12.415], [4.858, 1.587, 7.753], [5.198, 7.092, 9.564], [4.294, 5.002, 6.832], [0.348, 3.266, 11.902], [3.162, 1.762, 11.618], [5.448, 5.914, 14.776], [9.667, 4.363, 6.236], [8.791, 8.791, 8.379], [1.705, 2.446, 11.56], [9.619, 6.216, 7.899], [8.195, 3.984, 6.857], [4.706, 6.232, 10.864], [8.882, 0.385, 5.285], [7.023, 5.058, 6.501], [9.942, 3.486, 10.595], [2.601, 3.229, 6.02], [3.106, 0.279, 12.335], [7.409, 2.603, 10.664], [2.325, 1.642, 6.121], [5.616, 4.44, 14.195], [7.65, 1.052, 6.13], [3.706, 8.402, 11.892], [9.894, 7.629, 8.636], [3.643, 1.362, 10.118], [5.708, 5.776, 7.088], [1.197, 8.036, 6.36], [2.761, 5.944, 12.434], [0.794, 8.129, 7.957], [0.125, 5.529, 6.806], [6.286, 8.139, 10.014], [8.999, 10.402, 8.385], [2.305, 1.253, 7.724], [7.771, 0.79, 17.202], [0.942, 1.291, 5.378], [7.701, 0.554, 7.682], [5.988, 5.991, 8.676], [3.509, 1.893, 8.631], [6.301, 4.413, 17.877], [8.137, 0.78, 13.21], [4.06, 6.833, 12.193], [0.524, 9.231, 5.507], [8.103, 7.521, 15.625], [4.425, 9.806, 12.313], [0.664, 4.609, 12.753], [8.339, 3.732, 8.454], [1.902, 5.243, 13.6], [3.242, 3.494, 8.64], [4.696, 9.592, 7.197], [5.389, 7.23, 6.427], [7.774, 2.646, 6.078], [4.857, 0.524, 6.495], [4.173, 8.086, 7.104], [7.937, 5.14, 10.88], [3.883, 7.493, 8.598], [3.593, 0.827, 5.512], [8.359, 3.801, 10.1], [7.377, 2.505, 19.229], [10.468, 5.912, 16.456], [1.544, 5.079, 7.466], [6.196, 0.616, 5.597], [9.996, 2.407, 13.01], [6.189, 1.997, 14.956], [9.848, 7.582, 10.245], [0.556, 6.672, 5.739], [8.957, 0.215, 9.972], [4.986, 6.852, 13.529], [10.387, 0.167, 5.865], [2.803, 8.039, 6.244], [2.924, 4.26, 7.235], [9.745, 0.885, 13.573], [10.269, 0.291, 7.475], [4.942, 2.764, 20.44], [8.395, 0.968, 20.952], [6.035, 4.486, 21.892], [1.381, 6.388, 17.183], [1.76, 6.232, 22.868], [1.919, 2.871, 17.416], [4.271, 3.166, 16.487], [1.628, 6.329, 19.221], [4.371, 2.679, 14.443], [3.287, 1.288, 17.118], [7.584, 9.642, 19.339], [7.375, 6.312, 19.227], [9.445, 0.984, 22.646], [8.197, 3.484, 16.603], [9.9, 9.739, 18.025], [6.033, 0.986, 21.899], [8.231, 2.734, 22.993], [3.09, 7.984, 22.83], [6.923, 6.238, 21.273], [5.042, 9.581, 13.797], [3.196, 1.158, 15.082], [1.76, 9.73, 22.872], [3.96, 8.084, 20.939], [6.923, 2.735, 21.274], [1.213, 2.651, 19.314], [8.229, 6.228, 22.989], [0.858, 4.57, 19.635], [4.997, 6.22, 20.291], [8.024, 8.515, 12.089], [0.314, 7.878, 19.431], [9.447, 4.484, 22.633], [2.849, 1.052, 19.173], [7.028, 9.647, 13.25], [3.086, 0.982, 22.819], [0.008, 2.726, 21.93], [3.352, 5.245, 18.433], [6.923, 9.736, 21.277], [8.392, 4.438, 20.814], [2.642, 6.192, 21.05], [8.228, 9.73, 22.999], [0.008, 6.232, 21.933], [0.007, 9.73, 21.942], [6.032, 7.986, 21.9], [0.72, 4.479, 23.706], [4.06, 4.476, 21.069], [3.99, 0.991, 20.952], [5.232, 6.153, 18.135], [8.24, 4.351, 18.525], [2.606, 4.731, 16.438], [0.062, 10.188, 12.88], [9.445, 7.984, 22.642], [8.856, 7.913, 18.889], [3.088, 4.486, 22.818], [5.176, 0.87, 17.554], [2.51, 9.753, 21.014], [2.865, 8.055, 19.215], [10.013, 0.942, 15.198], [9.824, 2.706, 18.383], [6.43, 2.441, 16.902], [4.999, 9.779, 20.36], [0.72, 0.984, 23.715], [8.889, 0.92, 18.967], [9.474, 5.945, 17.812], [4.438, 5.911, 16.073], [0.363, 0.821, 19.718], [1.759, 2.731, 22.866], [0.719, 7.978, 23.714], [8.435, 7.905, 20.92], [1.44, 9.691, 18.965], [1.698, 6.26, 14.814], [2.737, 4.049, 14.419], [2.522, 2.848, 20.995], [5.392, 8.0, 17.85], [9.572, 6.831, 15.431], [2.027, 9.632, 14.571], [7.977, 8.205, 17.079], [5.761, 10.412, 11.585], [8.955, 10.081, 16.275], [0.385, 4.414, 16.022], [9.671, 9.292, 11.297], [9.992, 2.712, 16.333], [7.857, 7.088, 10.722], [7.039, 0.764, 10.314], [6.191, 9.729, 17.908], [7.399, 3.318, 13.002], [6.9, 6.528, 15.245], [8.107, 8.942, 14.815], [2.082, 10.093, 17.111]]}, "structure_after_r2SCAN": {"cell_angstrom": [10.5, 10.5, 29.0], "elements": "O O Si O Si Si Si O O O O Si O O O O O O O Si O Si O Si O Si Si O O Si O Si O O O O O Si O O Si O Si Si O O Si O O O O Si Si O O O Si O Si O O O O O O O O Si O Si Si O O O O O Hf O O Hf Hf Hf O O Hf O O O O O Hf O O Hf Hf Hf Hf O O O O O Hf O Hf O O O Hf O O O O O O O Hf Hf Hf Hf Hf O Hf Hf O O O O O O Hf O O Hf O O O Hf O O Hf O O O O O Sr O O Mg O Mg Mg Mg Mg Mg Sr O O O", "tags": "1010111001001001011010101001001001000011101110100000010011100111011000101121211111112112222112121211112112212112222211111121211111112111122111111111111111111111", "positions_angstrom": [[4.102, 2.63, 12.422], [4.858, 1.587, 7.753], [5.149, 7.035, 9.593], [4.294, 5.002, 6.832], [0.147, 3.296, 11.907], [2.994, 1.806, 11.609], [4.988, 6.002, 14.779], [9.667, 4.363, 6.236], [8.791, 8.791, 8.379], [1.551, 2.52, 11.604], [9.619, 6.216, 7.899], [8.195, 3.984, 6.857], [4.52, 6.18, 10.843], [8.882, 0.385, 5.285], [7.023, 5.058, 6.501], [9.799, 3.416, 10.558], [2.601, 3.229, 6.02], [2.917, 0.309, 12.288], [7.228, 2.585, 10.55], [2.325, 1.642, 6.121], [5.197, 4.516, 14.254], [7.65, 1.052, 6.13], [3.53, 8.442, 11.687], [9.894, 7.629, 8.636], [3.527, 1.395, 10.129], [5.708, 5.776, 7.088], [1.197, 8.036, 6.36], [2.406, 6.068, 12.29], [0.794, 8.129, 7.957], [0.125, 5.529, 6.806], [6.227, 8.055, 10.123], [8.999, 10.402, 8.385], [2.305, 1.253, 7.724], [7.212, 0.924, 17.222], [0.942, 1.291, 5.378], [7.701, 0.554, 7.682], [5.988, 5.991, 8.676], [3.509, 1.893, 8.631], [5.702, 4.568, 17.904], [7.855, 0.87, 13.119], [3.77, 6.872, 12.079], [0.524, 9.231, 5.507], [7.577, 7.692, 15.65], [4.228, 9.826, 12.194], [0.355, 4.71, 12.666], [8.339, 3.732, 8.454], [1.577, 5.378, 13.496], [3.242, 3.494, 8.64], [4.696, 9.592, 7.197], [5.389, 7.23, 6.427], [7.774, 2.646, 6.078], [4.857, 0.524, 6.495], [4.173, 8.086, 7.104], [7.805, 5.092, 10.902], [3.883, 7.493, 8.598], [3.593, 0.827, 5.512], [8.242, 3.771, 10.086], [6.763, 2.651, 19.238], [9.854, 6.032, 16.512], [1.544, 5.079, 7.466], [6.196, 0.616, 5.597], [9.796, 2.466, 13.021], [5.715, 2.081, 15.003], [9.826, 7.589, 10.249], [0.556, 6.672, 5.739], [8.905, 0.219, 9.97], [4.559, 6.895, 13.494], [10.387, 0.167, 5.865], [2.803, 8.039, 6.244], [2.924, 4.26, 7.235], [9.437, 0.993, 13.609], [10.269, 0.291, 7.475], [4.298, 2.924, 20.449], [7.743, 1.126, 20.965], [5.377, 4.644, 21.897], [0.79, 6.554, 17.124], [1.102, 6.39, 22.874], [1.347, 3.035, 17.378], [3.733, 3.285, 16.481], [1.034, 6.482, 19.18], [3.925, 2.753, 14.469], [2.723, 1.438, 17.115], [6.965, 9.797, 19.354], [6.745, 6.483, 19.238], [8.788, 1.141, 22.652], [7.627, 3.643, 16.659], [9.316, 9.887, 18.063], [5.376, 1.143, 21.904], [7.574, 2.891, 22.998], [2.432, 8.142, 22.835], [6.265, 6.396, 21.279], [4.849, 9.574, 13.667], [2.761, 1.216, 15.08], [1.103, 9.887, 22.878], [3.312, 8.24, 20.954], [6.266, 2.892, 21.279], [0.626, 2.806, 19.272], [7.572, 6.386, 22.994], [0.281, 4.725, 19.621], [4.352, 6.376, 20.296], [7.974, 8.522, 12.106], [-0.302, 8.007, 19.445], [8.789, 4.642, 22.639], [2.242, 1.211, 19.163], [6.828, 9.686, 13.085], [2.428, 1.139, 22.825], [-0.649, 2.884, 21.936], [2.756, 5.439, 18.37], [6.266, 9.893, 21.282], [7.735, 4.596, 20.826], [1.99, 6.348, 21.052], [7.571, 9.887, 23.005], [-0.65, 6.389, 21.938], [-0.65, 9.887, 21.947], [5.375, 8.143, 21.906], [0.063, 4.637, 23.712], [3.407, 4.634, 21.086], [3.339, 1.147, 20.966], [4.65, 6.331, 18.136], [7.623, 4.503, 18.555], [2.078, 4.912, 16.358], [-0.188, 10.269, 13.024], [8.788, 8.142, 22.648], [8.244, 8.082, 18.923], [2.43, 4.643, 22.824], [4.602, 1.01, 17.584], [1.855, 9.913, 21.021], [2.247, 8.215, 19.214], [9.491, 1.128, 15.24], [9.23, 2.872, 18.415], [5.864, 2.588, 16.939], [4.342, 9.934, 20.405], [0.062, 1.142, 23.721], [8.29, 1.08, 18.994], [8.885, 6.076, 17.856], [3.947, 6.033, 16.05], [-0.238, 0.986, 19.736], [1.102, 2.888, 22.872], [0.061, 8.136, 23.719], [7.785, 8.062, 20.933], [0.836, 9.848, 18.955], [1.399, 6.397, 14.712], [2.33, 4.159, 14.354], [1.88, 2.992, 21.006], [4.783, 8.175, 17.827], [9.041, 6.991, 15.476], [1.767, 9.585, 14.615], [7.391, 8.365, 17.1], [5.572, 10.435, 11.451], [8.451, 10.273, 16.282], [-0.184, 4.593, 15.966], [9.602, 9.321, 11.334], [9.424, 2.89, 16.339], [7.852, 7.055, 10.755], [6.941, 0.745, 10.185], [5.672, 9.872, 17.812], [6.815, 3.323, 12.822], [6.403, 6.677, 15.269], [7.647, 9.098, 14.833], [1.507, 10.241, 17.11]]}, "run_times": ["melt and quench of 2 cells with the learned potential PET-MAD, 64 runs (160 atoms): 2,382 to 5,599 s each on 4 vCPUs (AMD EPYC, Intel Xeon).", "r²SCAN relaxation, 128 runs (160 atoms): 110 to 929 s each on 16 vCPUs (AMD EPYC, Intel Xeon).", "HSE06 single point, 4 runs (160 atoms): 426 to 671 s each on 16 vCPUs (AMD EPYC)."]}